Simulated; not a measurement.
{"formula": "ScGa2AlO6", "space_group": "C2/c", "property": "lattice thermal conductivity", "of": {"temperature_K": 300}, "method": {"name": "the phonons' Boltzmann equation with three-phonon, four-phonon and isotope scattering, and wave-like tunnelling between branches, on forces from r²SCAN", "program": "The DFT code, phono3py 4.13 and FourPhonon 1.3, with our own scripts for the force constants", "known_error": "In our test of r²SCAN near 300 K on 44 crystals that are bonded in three dimensions, it lay typically 13% above single crystals' measured values and 50% above polycrystals', and one in ten was off by a factor of 2."}, "notes": ["The conductivity is a mean over directions, for the perfect lattice as it is at 0 K, whether or not that survives to this temperature.", "The force constants were fitted to the forces in 70 randomly displaced supercells, with Born charges found by perturbation theory with r²SCAN.", "The strongest bonds set the cubic forces' share, which says little of a loosely held atom.", "The carriers' medians are weighted by the heat that each mode carries, and that of the free path needn't be the product of the other two. These medians follow whichever modes still carry the heat, so more scattering can raise them.", "Branches are counted from the lowest at each wavevector.", "The phonons' mesh has 350 wavevectors, and a listed mode's share of the heat is that of all its equivalent wavevectors together. The modes nearest Γ also stand for the longer waves that the mesh misses, so their shares, and those of the lowest frequencies, depend on the mesh.", "Tunnelling between branches is in the conductivity, and is left out of the shares of the heat and of the medians.", "The crystal is taken as perfectly ordered, and any mixing of its elements on one kind of site, as in a solid solution, would usually lower the conductivity, and greatly if their masses differ widely.", "An element's sites are numbered in the order in which the structure lists them.", "Wavevectors q are in the reciprocal axes of the conventional cell.", "The remaining notes are on the crystal's structure and ground state.", "The gap in r²SCAN is typically 20 to 30% too narrow, by our tests."], "values": {"conductivity_W_per_m_K": 13, "conductivity_by_axis_W_per_m_K": {"a": 10, "b": 11, "c": 16}, "isotopically_pure_conductivity_W_per_m_K": 13, "conductivity_in_100_nm_grains_W_per_m_K": 6.6, "conductivity_by_axis_within_one_100_nm_grain_W_per_m_K": {"a": 5.4, "b": 5.9, "c": 8.6}, "frequency_below_which_heat_is_carried_in_100_nm_grains_cm-1": {"50%": 99, "90%": 280}, "percent_of_heat_by_the_lowest_three_branches_in_100_nm_grains": 62, "lattice_thermal_diffusivity_mm2_per_s": 4.6, "isochoric_heat_capacity_MJ_per_m3_K": 2.77, "heat_carriers": {"median_free_path_nm": 96, "median_speed_km_per_s": 4.0, "median_lifetime_ps": 21, "percent_of_heat_capacity_that_carries_half_the_heat": 0.47}, "frequency_below_which_heat_is_carried_cm-1": {"50%": 76, "90%": 211}, "percent_of_heat_by_frequency_cm-1": {"0 to 50": 24, "50 to 100": 49, "100 to 150": 12, "150 to 200": 5, "200 to 250": 4, "250 to 300": 3, "over 300": 4}, "percent_of_heat_by_branch": {"1": 23, "2": 36, "3": 21, "4": 3, "5": 2, "6": 1, "7 to 60": 15}, "modes_that_carry_the_most_heat": [{"branch": 3, "at": "q = (0, 0, 1/7)", "equivalent_wavevectors": 2, "frequency_cm-1": 79, "speed_km_per_s": 8.1, "lifetime_ps": 33, "percent_of_heat": 4.2}, {"branch": 2, "at": "q = (0, 1/5, 0)", "equivalent_wavevectors": 2, "frequency_cm-1": 38, "speed_km_per_s": 5.0, "lifetime_ps": 100, "percent_of_heat": 3.9}, {"branch": 2, "at": "q = (1/5, 0, 0)", "equivalent_wavevectors": 2, "frequency_cm-1": 29, "speed_km_per_s": 4.0, "lifetime_ps": 140, "percent_of_heat": 3.2}, {"branch": 1, "at": "q = (0, 0, 1/7)", "equivalent_wavevectors": 2, "frequency_cm-1": 39, "speed_km_per_s": 4.2, "lifetime_ps": 90, "percent_of_heat": 3.1}, {"branch": 2, "at": "q = (0, 1/5, 1/7)", "equivalent_wavevectors": 4, "frequency_cm-1": 55, "speed_km_per_s": 4.5, "lifetime_ps": 44, "percent_of_heat": 2.7}, {"branch": 2, "at": "q = (0, 0, 1/7)", "equivalent_wavevectors": 2, "frequency_cm-1": 45, "speed_km_per_s": 4.8, "lifetime_ps": 60, "percent_of_heat": 2.7}, {"branch": 3, "at": "q = (0, 1/5, 0)", "equivalent_wavevectors": 2, "frequency_cm-1": 58, "speed_km_per_s": 7.5, "lifetime_ps": 31, "percent_of_heat": 2.7}, {"branch": 2, "at": "q = (1/5, 1/5, 0)", "equivalent_wavevectors": 4, "frequency_cm-1": 45, "speed_km_per_s": 4.5, "lifetime_ps": 51, "percent_of_heat": 2.7}], "heat_capacity_weighted_anharmonic_linewidth_percent_of_frequency": 1.2, "cubic_forces_at_classical_thermal_displacements_percent_of_harmonic": 14, "four_phonon_percent_of_heat_carrying_phonons_scattering": 3, "tunnelling_percent_of_conductivity": 3}, "structure": {"cell": {"a": 9.391, "b": 8.886, "c": 5.202, "beta": 98.39}, "sites": [["Sc", "4e", 0, 0.097, 0.25], ["Ga", "8f", 0.1859, 0.4072, 0.2965], ["Al", "4e", 0, 0.7262, 0.25], ["O", "8f", 0.1057, 0.2587, 0.0819], ["O", "8f", 0.1139, 0.0988, 0.6319], ["O", "8f", 0.1305, 0.4127, 0.6276]], "relaxed_in": "r²SCAN", "starting_structure": "a calculated one from the Alexandria database"}, "ground_state": {"method": "r²SCAN", "program": "dft", "energy_above_hull_meV_per_atom": 36, "magnetic_order": "none"}, "notes_on_the_results": {"notes": ["The conductivity would be 3% higher without four-phonon scattering, and unchanged in the relaxation-time approximation.", "Our own correction for the longest sound waves, which phono3py's mesh samples poorly, gives 19% of the conductivity.", "The grains' walls are taken to scatter every phonon. The conductivity in grains includes 0.44 W/(m K) of tunnelling, which was calculated again with the walls' scattering added to the modes' widths. The values by axis within one grain include tunnelling.", "Tunnelling isn't calculated again for the mean values without four-phonon scattering and with one isotope of each element, but is held at 0.43 W/(m K).", "By the fitted force constants, the lowest optical mode at Γ is 103 cm⁻¹, with 48% of its kinetic energy on Ga, 34% on Sc and 14% on O; and the lowest mode of the waves that double the cell, at the zone-boundary point q = (1, 0, 0), is 89 cm⁻¹, moving the atoms mostly along b, with 46% of its kinetic energy on Ga, 28% on O (12% on O3 and 11% on O1), 16% on Sc and 11% on Al. A mode can be low because its atoms are heavy, so these shares needn't show which atom is held most loosely.", "A separate calculation of its harmonic spectrum, by frozen waves, found no imaginary mode at its own wavevectors."]}, "run_times": {"this_property": ["Drawing of randomly displaced supercells: 3 s on 4 vCPUs (AMD EPYC).", "r²SCAN single point, 66 runs: from 8 s (80 atoms, 6 k-points) to 23 s (100 atoms, 2×2×2 k-mesh) on 16 vCPUs (AMD EPYC), summing to 14 min.", "r²SCAN single point, 8 runs (60 atoms): from 12 s (4 k-points) to 19 s (6 k-points) on 4 vCPUs (AMD EPYC), summing to 2.0 min.", "r²SCAN DFPT permittivity and Born charges with their ground state (20 atoms, 48 k-points, further k-points of its own for the field's response): 18 s on 16 vCPUs (AMD EPYC).", "phono3py and FourPhonon, phonon Boltzmann transport with three-phonon scattering and randomly sampled four-phonon processes, after a fit of force constants to given forces (20 atoms, 350 three-phonon q-points): 5.4 min on 16 vCPUs (AMD EPYC).", "Together these used 5.3 vCPU-hours."]}}